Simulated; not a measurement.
{"formula": "Sb2Te3", "space_group": "R-3m", "property": "a dopant's or impurity's charge states, levels and formation energy", "of": {"defect": "W on Sb's site"}, "series": ["Guests on Sb's site in Sb2Te3 (R-3m)", "W on Sb's site in different crystals"], "results": {"r²SCAN+rVV10": {"method": {"name": "r²SCAN+rVV10 supercell at one k-point, searched from several starting structures in PBEsol, corrected for its size, and set against HSE06's band edges, with the energies of the states that are stable or nearly so from a larger supercell of 95 atoms at four k-points", "program": "VASP 6.6.1 for the supercells and the alignment of the band edges, and our DFT code for the host's permittivities, gap in HSE06 and competing phases, with our own scripts for the search, the relaxations and the size correction", "known_error": "As it's run here, against 33 measured levels of 4d and 5d metals on a site (21 in Si or Ge), this method was 0.18 eV off on average, or 14% of the gap (35% at worst), and mostly too high, where guessing mid-gap is 26% off. Any that it didn't find in the gap (5) count as at its edge. That passed our mark. For impurities of all sorts it missed our pass mark in Ge, since it lacked over a fifth of the levels and it often mistook the change from one guest to another: 29 levels were 24% of the gap off on average, and mostly too high. The tests of the method as it's run here weren't blind: the calculation, and our rules for which values count, were refined after results on those cases had been seen, though nothing was fitted to them. Formation energies were checked only for 8 interstitial 3d metals in Si, and were 0.43 eV (16%) from measured ones on average, and mostly too low.", "formation_energies": "They are VASP's, all lowered by 0.06 eV, which is our DFT code's difference from it on single points at a charge of 0, each with its own elements. That is because VASP's PAW files here are lighter."}, "values": {"host_band_gap_in_HSE06_eV": 0.43, "stable_charges": [0], "further_charges_may_be_stable": true, "transition_levels": [], "formation_energy_with_fermi_level_at_valence_band_top_eV": {"+3": 1.51, "+2": 1.46, "+1": 1.4, "0": 1.39}, "formation_energy_with_fermi_level_in_mid_gap_eV": 1.39, "growth_for_these_energies": {"favours_the_defect": "most", "chemical_potentials_from_elements_at_0_K_eV": {"W": 0.0, "Sb": -0.08}, "in_equilibrium_with": ["elemental W", "solid WTe₂ from the Materials Project"]}, "unpaired_electrons": {"0": 3}}, "bader_charges": {"method": "Bader's partition of r²SCAN+rVV10's density in our DFT code, on VASP's structures and spins, in units of e. They are usually much smaller than formal charges.", "by_the_cell's_charge": {"0": {"guest": 0.86, "atom_that_it_replaces": 0.59, "nearest_neighbours": [{"element": "Te", "count": 6, "mean_charge": -0.46, "in_the_perfect_crystal": -0.42}]}}}, "second_code": {"method": "Our DFT code repeated the stable states in r²SCAN+rVV10 as single points on VASP's structures and spins, with its own PAW files and its own energies of the elements. It then searched each for a lower electronic state, with the spin free and the atoms held. The structures, the band edges, any change in a larger supercell and any hydrogen-like estimate are taken from the first calculation, so those aren't checked.", "formation_energy_from_the_elements_in_mid_gap": {"VASP_eV": 1.53, "dft_eV": 1.47, "difference_as_percent": -3.7}, "search_by_charge": {"0": "It found no state more than 0.05 eV lower."}}}, "HSE06": {"method": {"name": "HSE06 supercell at one k-point, with the atoms relaxed from where r²SCAN+rVV10 left them after a search in PBEsol, and corrected for its size, with r²SCAN+rVV10's changes of energy in a larger supercell of 95 atoms at four k-points", "program": "Our DFT code, after the semilocal runs in VASP 6.6.1, with our own scripts for the search, the relaxations and the size correction", "known_error": "As it's run here, against 33 measured levels of 4d and 5d metals on a site (21 in Si or Ge), this method was 0.12 eV off on average, or 10% of the gap (32% at worst), and mostly too high, where guessing mid-gap is 26% off. Any that it didn't find in the gap (6) count as at its edge. That passed our mark. For impurities of all sorts it missed our pass mark in Ge, since it lacked over a fifth of the levels and it often mistook the change from one guest to another: 30 levels were 24% of the gap off on average, and mostly too high. The tests of the method as it's run here weren't blind: the calculation, and our rules for which values count, were refined after results on those cases had been seen, though nothing was fitted to them."}, "values": {"host_band_gap_eV": 0.47, "stable_charges": [0], "transition_levels": []}}, "DD-RSH-CAM": {"method": {"name": "DD-RSH-CAM supercell at one k-point, with the atoms relaxed from where r²SCAN+rVV10 left them after a search in PBEsol, and corrected for its size, with r²SCAN+rVV10's changes of energy in a larger supercell of 95 atoms at four k-points", "program": "Our DFT code, after the semilocal runs in VASP 6.6.1, with our own scripts for the search, the relaxations and the size correction", "known_error": "As it's run here, against 31 measured levels of 4d and 5d metals on a site (21 in Si or Ge), this method was 0.17 eV off on average, or 13% of the gap (32% at worst), and mostly too high, where guessing mid-gap is 25% off. Any that it didn't find in the gap (6) count as at its edge. That passed our mark. It gave no value for 2 more. For impurities of all sorts it missed our pass mark in Ge, since it lacked over a fifth of the levels and it often mistook the change from one guest to another: 30 levels were 23% of the gap off on average, and mostly too high. The tests of the method as it's run here weren't blind: the calculation, and our rules for which values count, were refined after results on those cases had been seen, though nothing was fitted to them."}, "values": {"host_band_gap_eV": 0.28, "stable_charges": [0], "transition_levels": []}}}, "formation_energy_from_the_elements_in_mid_gap": {"about": "The guest comes from its element at 0 K, and any atom that it replaces returns to its own, so no compound limits their chemical potentials. The Fermi level is in the middle of HSE06's gap, and each method has its own lowest charge there. The elements have r²SCAN's structures and magnetic orders in each method, but for weak moments and moves worth under 0.05 eV, and any change that r²SCAN found in a larger supercell is added in each. Unless it's noted otherwise, the r²SCAN and rev-vdW-DF2 values are VASP's, shifted by our DFT code's difference from it on single points in r²SCAN. The HSE06 value comes from the same code and supercells as its levels, with no dispersion forces. The rev-vdW-DF2 value comes from single points in VASP on r²SCAN's structures and spins, at each charge within 0.5 eV of the lowest in r²SCAN. HSE06's and rev-vdW-DF2's formation energies haven't been checked against measurements. HSE06's value rests on elemental W, and a hybrid is poorly suited to a metal with partly filled d bands.", "r²SCAN+rVV10": {"program": "VASP, shifted towards our DFT code", "charge": 0, "energy_eV": 1.47}, "HSE06": {"program": "our DFT code", "charge": 0, "energy_eV": 1.2, "by_charge_with_fermi_level_at_valence_band_top_eV": {"0": 1.2}}, "rev-vdW-DF2": {"program": "VASP, shifted towards our DFT code", "charge": 0, "energy_eV": 1.9}, "agreement": {"on_the_sign": "they agree", "spread_eV": 0.7, "spread_as_percent_of_the_mean_size": 46}}, "explaining_quantities": {"about": "These are for the first supercell, and the charges that came out stable, except those whose energy is only an estimate. Each functional relaxes from the last one's structure, and stops once it's predicted to gain under 8 meV more (16 in r²SCAN, after its first step), so distances may be a few hundredths of an Å off its own minimum, or still the last one's. One k-point can split bonds that should be equal, by as much as 6% for a soft centre in a narrow gap, and so a splitting of that size doesn't show a real distortion. A guest's move off its site may be false too. Orbitals are Kohn–Sham ones at the supercell's one k-point, which misses the band edges, and count from that functional's own valence-band top with no correction for the cell's charge, so they aren't transition levels. The nearest atoms needn't all be bonded.", "host_band_edges_on_r²SCAN+rVV10's_structure_with_the_mean_potentials_aligned": {"r²SCAN+rVV10": {"valence_band_top_eV": 0.0, "conduction_band_bottom_eV": 0.26}, "HSE06": {"valence_band_top_eV": -0.16, "conduction_band_bottom_eV": 0.27}}, "host_static_permittivity_in_r²SCAN_principal_values": [32.1, 232.4, 232.4], "r²SCAN+rVV10": {"moments_and_shares": "within VASP's atomic spheres", "nearest_atoms_of_the_replaced_atom_Å": {"Te": [2.98, 3.01, 3.02, 3.16, 3.17, 3.17]}, "by_charge": {"0": {"nearest_atoms_Å": {"Te": [2.78, 2.79, 2.8, 2.83, 2.84, 2.84]}, "guest_off_its_site_Å": 0.21, "largest_move_of_a_host_atom_Å": 0.37, "the_cell's_moment_μB": 3, "moment_on_the_guest_μB": 2.18, "highest_filled_orbital": {"eV": -0.07, "percent_on_the_guest": 27}, "lowest_empty_orbital": {"eV": 0.4, "percent_on_the_guest": 5}}}}, "HSE06": {"moments_and_shares": "Hirshfeld's and Voronoi's, in our DFT code", "nearest_atoms_of_the_replaced_atom_Å": {"Te": [2.97, 3.0, 3.0, 3.15, 3.16, 3.16]}, "by_charge": {"0": {"nearest_atoms_Å": {"Te": [2.8, 2.81, 2.81, 2.83, 2.83, 2.83]}, "guest_off_its_site_Å": 0.24, "largest_move_of_a_host_atom_Å": 0.35, "the_cell's_moment_μB": 3, "moment_on_the_guest_μB": 2.22, "highest_filled_orbital": {"eV": -0.09, "percent_on_the_guest": 13}, "lowest_empty_orbital": {"eV": 0.67, "percent_on_the_guest": 2}}}}, "DD-RSH-CAM": {"moments_and_shares": "Hirshfeld's and Voronoi's, in our DFT code", "nearest_atoms_of_the_replaced_atom_Å": {"Te": [2.97, 3.0, 3.01, 3.16, 3.17, 3.17]}, "by_charge": {"0": {"nearest_atoms_Å": {"Te": [2.8, 2.81, 2.82, 2.83, 2.84, 2.84]}, "guest_off_its_site_Å": 0.24, "largest_move_of_a_host_atom_Å": 0.36, "the_cell's_moment_μB": 3, "moment_on_the_guest_μB": 2.24, "highest_filled_orbital": {"eV": -0.14, "percent_on_the_guest": 11}, "lowest_empty_orbital": {"eV": 0.49, "percent_on_the_guest": 2}}}}}, "structure": {"host": {"relaxed_in": "r²SCAN+rVV10", "relaxed_by": "our DFT code", "cell": {"a": 4.286, "c": 30.922}, "sites": [["Sb", "6c", 0, 0, 0.3973], ["Te", "3a", 0, 0, 0], ["Te", "6c", 0, 0, 0.2145]], "starting_structure": "a measured one from the Crystallography Open Database"}, "defect_in_r²SCAN+rVV10": {"supercell_vectors_Å": [[10.716, -3.712, 0.0], [-4.286, 2.475, -10.307], [0.0, 14.849, 0.0]], "the_16_nearest_atoms_from_the_guest_by_charge_Å": {"0": [["Te", -0.02, 2.23, 1.67], ["Te", 1.93, -1.11, 1.69], ["Te", -1.96, -1.13, 1.65], ["Te", -1.99, 1.16, -1.65], ["Te", 2.0, 1.17, -1.63], ["Te", 0.03, -2.3, -1.67], ["Sb", 4.26, 0.0, 0.23], ["Sb", -4.26, 0.02, 0.18], ["Sb", -2.1, -3.72, 0.2], ["Sb", -2.15, 3.71, 0.24], ["Sb", 2.16, -3.71, 0.19], ["Sb", 2.15, 3.71, 0.24], ["Sb", -2.12, -1.22, -3.79], ["Sb", 0.01, 2.49, -3.76], ["Sb", 2.16, -1.23, -3.77], ["Te", -4.27, -2.45, -1.78]]}}}, "notes": {"on all the methods": ["Charges from +3 to −1 were calculated, in a supercell of 50 atoms whose images lie 11.3 Å apart. There, at one mean-value k-point, away from Γ, VASP relaxed 42 defect structures with PBEsol, and then, with r²SCAN+rVV10, the best at each charge that the defect held. A relaxation stops, often at its first step in the second functional, once it is predicted to gain under 4 meV more in the first or 8 meV in the second (16 after its first step), and that gain is counted. One that runs out of steps may have up to 50 meV left. The size correction (after Kumagai and Oba) uses a static permittivity of 32 to over 200 by axis. Across a direct gap of only 0.29 eV that permittivity may be too large, and so the correction too small. It may also be unconverged. Of the structures in PBEsol, 16 began from random distortions, at charges of +3, +2, +1 and 0. Where PBEsol left other forms near the best there, the lowest few were relaxed in r²SCAN+rVV10 too. That stage found no clearly lower state that is counted.", "Only the nearest neighbours are listed, so longer bonds may be left out.", "Every value leaves out spin–orbit coupling, which in r²SCAN+rVV10 narrows the host's gap by 0.16 eV (59%). It is strong in the 5d shell of W, so any level or spin that involves that shell is less sure.", "The host was relaxed with its symmetry kept. On a coarser k-mesh that both codes took, VASP's gap with the supercell's PAW files differs from our DFT code's in HSE06 by −0.080 eV (−18.4%), and in DD-RSH-CAM by −0.078 eV (−27.9%). The conduction-band bottom is set by our DFT code's gap, so depths below it from VASP's cells would change by as much against VASP's own.", "DD-RSH-CAM's share of exact exchange comes from the electronic permittivity in r²SCAN, and wasn't made self-consistent. Fitted to the screening in the random-phase approximation on r²SCAN's bands, its inverse range is 1.18 Å⁻¹.", "Spin–orbit coupling closes the host's gap in r²SCAN, or nearly does, and may invert its bands, so that gap's change may understate how far the edges move.", "The search can still miss a lower structure. In 91 settled defects of a random sample, twelve further random starting structures at each charge that they held lowered the least energy at some Fermi level by over 0.1 eV in 11, in r²SCAN's first supercell. The median of those falls was 0.4 eV (17% of the gap), and the largest 1.9 eV. Counting unstable charges too, 27 of 424 states fell by over 0.1 eV. This record's values include no such further random structures.", "To scale any error here, 0.1 eV is 23% of this crystal's gap in HSE06. The tests and other runs of ours that the methods' notes cite mostly used earlier builds of the programs."], "on r²SCAN+rVV10": ["Aligned by the mean electrostatic potential, HSE06's valence-band top lies 0.16 eV below r²SCAN+rVV10's, and its conduction-band bottom 0.02 eV above r²SCAN+rVV10's, whose gap is 0.26 eV with the supercell's settings. Unless it is said below, a deep level stays put while those edges move, so its depth changes by that edge's shift.", "With r²SCAN+rVV10, VASP also relaxed the states that are stable or nearly so in a larger supercell, of 95 atoms whose images lie 14.9 Å apart, and corrected them likewise. That changed their energies by +0.20 eV at +3, +0.27 eV at +2, +0.18 eV at +1 and +0.04 eV at 0. In that cell they and the perfect crystal were last relaxed with four k-points in place of one, which by itself changed their energies by up to 0.28 eV. The results include those changes, while the structures are the first cell's. Any other charge takes the change of the nearest one that was repeated. Counting from the valence-band top, the first cell alone gave (+2/+1) at 0.03 eV; (+1/0) at 0.14 eV.", "The defect is neutral at every Fermi level, with no level in the gap. No positive state was found to be stable in the gap (though +1 misses by under 0.01 eV).", "At a charge of 0, with three unpaired electrons and 78% of the atoms' spin on one W, it has 6 Te at 2.78 to 2.84 Å, where Sb had 6 Te at 3.00 to 3.17 Å.", "Where W has a partly filled d or f shell, its levels are less sure, since r²SCAN misplaces such a shell. At a charge of −1 a state with two unpaired electrons lay lowest in PBEsol, but had some of its charge in a band. So the one that was kept, with no unpaired electrons, may be an excited state, and that charge more stable than it seems.", "At a charge of −1, where it isn't stable, the last carriers may be the band's own, which only so small a cell holds near the defect.", "The chemical potentials rest on energies at 0 K in r²SCAN+rVV10, by our DFT code, of the elements, the host and any competing phases, each relaxed within its symmetry and searched for lower magnetic states in small cells. Those phases were picked from lists of known and predicted crystals by earlier calculations and learned potentials' estimates, so one may have been missed. Unmeasured cells that seem to be only the host with a little of the guest weren't counted."], "on HSE06": ["Our DFT code then relaxed the perfect cell and six of the defect's structures in HSE06, on the same lattice but without dispersion forces. The perfect cell's atoms moved by up to 0.04 Å, which gained 0.04 eV, and the defect's structures were given the same moves beforehand. The valence-band top and the gap of 0.47 eV are HSE06's by our DFT code for the crystal's own cell, whose atoms were relaxed likewise, but on a k-mesh and with its symmetry kept. That widened the gap by 0.04 eV.", "At each structure's end our DFT code searched for a lower electronic state, with the net spin free. The atoms were held in that search, so it can miss a state that is lower only once they have moved. At a charge of −1 it found a state 0.46 eV lower, with a net moment of 2.0 μB, which isn't counted, since a carrier is in a band or a wide orbital there, which gains too much by exchange with itself in so small a cell.", "With r²SCAN+rVV10, VASP also relaxed the states that are stable or nearly so in a larger supercell, of 95 atoms whose images lie 14.9 Å apart, and corrected them likewise. That changed their energies by +0.20 eV at +3, +0.27 eV at +2, +0.18 eV at +1 and +0.04 eV at 0. In that cell they and the perfect crystal were last relaxed with four k-points in place of one, which by itself changed their energies by up to 0.28 eV. HSE06 wasn't run in that cell, and its energies at those charges are given the same changes. Any other charge takes the change of the nearest one that was repeated.", "The defect is neutral at every Fermi level, with no level found in the gap. No positive state was found to be stable in the gap (though the crossing (+1/0) lies only 0.09 eV inside the valence band). No negative state was found to be stable in the gap.", "Counting from the valence-band top, the study from r²SCAN+rVV10's energies, in HSE06's gap of 0.43 eV on r²SCAN's structure, has no level in the gap.", "At a charge of 0, with three unpaired electrons and 74% of the atoms' spin on one W, it has 6 Te at 2.80 to 2.83 Å, where Sb had 6 Te at 2.99 to 3.16 Å.", "The defect's own relaxation in HSE06 gained 0.03 eV at +3, 0.02 eV at +2, 0.01 eV at +1, 0.01 eV at 0 and 0.02 eV at −1.", "Where W has a partly filled d or f shell, its levels are less sure, since its starting structures and spins come from semilocal functionals, and a hybrid too can misplace such a shell."], "on DD-RSH-CAM": ["Our DFT code then relaxed the perfect cell and six of the defect's structures in DD-RSH-CAM, on the same lattice but without dispersion forces. The perfect cell's atoms moved by up to 0.01 Å, which gained 0.00 eV, and the defect's structures were given the same moves beforehand. The valence-band top and the gap of 0.28 eV are DD-RSH-CAM's by our DFT code for the crystal's own cell, whose atoms were relaxed likewise, but on a k-mesh and with its symmetry kept. That hardly changed the gap. DD-RSH-CAM's share of exact exchange falls from 100% at short range to 3% at long range, which is the inverse of the crystal's electronic permittivity, and is half way between at 0.4 Å.", "At each structure's end our DFT code searched for a lower electronic state, with the net spin free. The atoms were held in that search, so it can miss a state that is lower only once they have moved. At a charge of −1 it found a state 0.47 eV lower, with a net moment of 2.0 μB, which isn't counted, since a carrier is in a band or a wide orbital there, which gains too much by exchange with itself in so small a cell.", "With r²SCAN+rVV10, VASP also relaxed the states that are stable or nearly so in a larger supercell, of 95 atoms whose images lie 14.9 Å apart, and corrected them likewise. That changed their energies by +0.20 eV at +3, +0.27 eV at +2, +0.18 eV at +1 and +0.04 eV at 0. In that cell they and the perfect crystal were last relaxed with four k-points in place of one, which by itself changed their energies by up to 0.28 eV. DD-RSH-CAM wasn't run in that cell, and its energies at those charges are given the same changes. Any other charge takes the change of the nearest one that was repeated.", "The defect is neutral at every Fermi level, with no level found in the gap. No positive state was found to be stable in the gap (though the crossing (+1/0) lies only 0.18 eV inside the valence band). No negative state was found to be stable in the gap.", "Counting from the valence-band top, the study from r²SCAN+rVV10's energies, in HSE06's gap of 0.4 eV, has no level in the gap.", "At a charge of 0, with three unpaired electrons and 75% of the atoms' spin on one W, it has 6 Te at 2.80 to 2.84 Å, where Sb had 6 Te at 2.99 to 3.17 Å.", "The defect's own relaxation in DD-RSH-CAM gained 0.02 eV at +3, 0.01 eV at +2, 0.01 eV at +1, 0.01 eV at 0 and 0.01 eV at −1.", "Where W has a partly filled d or f shell, its levels are less sure, since its starting structures and spins come from semilocal functionals, and a hybrid too can misplace such a shell."]}, "run_times": ["HSE06 single point, with a search for lower states, in our DFT code (50 atoms): 270 s on 8 vCPUs (AMD EPYC).", "HSE06 relaxation, with a search for lower states, in our DFT code, 7 runs (50 atoms): 477 to 2,847 s each on 8 vCPUs (Intel Xeon).", "HSE06 band edges of the host in our DFT code, 2 runs (5 atoms): 11 to 16 s each on 16 vCPUs (Intel Xeon).", "HSE06 relaxation of the host's own cell in our DFT code (5 atoms): 22 s on 8 vCPUs (Intel Xeon).", "DD-RSH-CAM single point, with a search for lower states, in our DFT code (50 atoms): 375 s on 8 vCPUs (Intel Xeon).", "DD-RSH-CAM relaxation, with a search for lower states, in our DFT code, 7 runs (50 atoms): 236 to 3,215 s each on 8 vCPUs (AMD EPYC, Intel Xeon).", "DD-RSH-CAM band edges of the host in our DFT code, 2 runs (5 atoms): 14 to 20 s each on 16 vCPUs (Intel Xeon).", "DD-RSH-CAM relaxation of the host's own cell in our DFT code (5 atoms): 43 s on 8 vCPUs (Intel Xeon).", "HSE06 single point of a reference in our DFT code, 2 runs (1 to 2 atoms): 14 to 79 s each on 8 vCPUs (AMD EPYC, Intel Xeon).", "r²SCAN+rVV10 single point, with a search for lower states, in our DFT code, 2 runs (50 atoms): 90 to 111 s each on 8 vCPUs (Intel Xeon).", "r²SCAN+rVV10 single point of a reference in our DFT code, 2 runs (1 to 2 atoms): 5 to 6 s each on 8 vCPUs (Intel Xeon)."]}